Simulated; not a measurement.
{"material": "amorphous Zn₅₄In₃₁Al₁₅ oxide", "nominal_atomic_percent": {"Al": 6.73, "In": 13.9, "O": 55.16, "Zn": 24.22}, "how_its_cells_were_made": "The learned potential PET-MAD-S 1.6 cooled 6 melts of about 99 atoms (starting temperature 2800 to 3600 K) at 62 to 240 K/ps, with its pressure corrected to DFT's, to 45% of their starting temperature, and then to 300 K in a few ps. VASP, in r²SCAN+rVV10 without spin, then relaxed each glass's atoms and volume at 0 K. Springs kept the hot anions from pairing. So fast a quench leaves more disorder than a real glass has, and the composition may really crystallise or unmix.", "cell": "Number 4 of 6. One cell's values scatter about the glass's.", "atoms_in_the_cell": {"Al": 7, "In": 13, "O": 54, "Zn": 24}, "structure": {"method": "A learned potential's quench, last relaxed in r²SCAN+rVV10 by our DFT code.", "cubic_cell_side_angstrom": 10.633, "positions_angstrom": {"Al": [[3.65, 5.18, 8.01], [10.54, 1.37, 6.39], [8.51, 4.03, 6.57], [2.74, 4.15, 4.89], [9.85, 7.75, 2.17], [2.08, 1.0, 4.07], [4.23, 0.08, 6.03]], "In": [[7.28, 6.15, 1.15], [1.33, 8.0, 9.97], [4.8, 2.1, 2.95], [0.39, 6.3, 6.63], [8.96, 8.36, 9.42], [1.6, 5.58, 2.55], [8.45, 9.54, 6.12], [8.04, 6.71, 4.77], [5.69, 4.59, 5.77], [7.32, 10.0, 3.13], [1.0, 9.07, 5.34], [6.48, 6.53, 8.25], [4.84, 8.61, 0.46]], "O": [[9.23, 2.34, 6.98], [0.74, 7.4, 3.01], [8.56, 6.65, 2.66], [2.88, 6.6, 8.89], [7.03, 2.19, 9.97], [2.96, 2.56, 4.18], [7.11, 0.29, 7.15], [10.51, 9.81, 9.89], [8.75, 4.32, 4.77], [6.02, 3.05, 4.3], [9.56, 1.5, 1.63], [2.26, 5.27, 0.66], [10.6, 7.15, 8.58], [1.13, 1.77, 7.63], [7.76, 8.26, 7.72], [0.44, 3.9, 2.53], [9.24, 9.4, 2.38], [5.09, 4.93, 9.19], [2.35, 9.6, 8.81], [6.89, 3.17, 6.82], [7.09, 4.11, 1.47], [7.48, 5.63, 6.6], [5.27, 0.45, 4.65], [8.36, 0.57, 4.55], [10.17, 7.39, 0.48], [7.91, 6.38, 9.83], [2.07, 7.59, 6.31], [2.58, 0.01, 5.48], [4.74, 6.27, 6.88], [2.49, 3.93, 8.66], [6.6, 1.15, 2.06], [4.59, 0.03, 10.56], [3.35, 5.29, 3.71], [7.72, 9.74, 10.46], [4.22, 2.81, 0.95], [9.85, 7.68, 5.5], [3.61, 8.07, 3.76], [3.67, 4.08, 6.41], [1.03, 10.18, 3.49], [0.45, 1.76, 4.72], [5.8, 8.97, 2.22], [5.23, 6.54, 1.14], [2.77, 8.31, 0.84], [5.3, 8.17, 9.13], [10.36, 10.26, 6.53], [4.61, 9.12, 6.66], [7.21, 8.61, 4.75], [10.14, 3.8, 10.08], [3.29, 0.5, 2.69], [6.24, 5.78, 4.05], [9.88, 4.78, 7.5], [1.15, 4.74, 5.32], [1.62, 1.73, 10.6], [4.31, 1.19, 7.4]], "Zn": [[7.34, 4.14, 3.4], [3.42, 8.18, 7.93], [9.79, 5.59, 9.58], [4.52, 9.72, 3.45], [3.94, 7.49, 5.55], [2.55, 3.52, 10.59], [1.03, 0.45, 9.1], [0.39, 3.44, 8.42], [2.95, 2.49, 7.41], [7.96, 2.42, 1.15], [6.86, 1.58, 5.46], [9.94, 0.6, 3.38], [3.87, 0.1, 8.84], [9.38, 10.45, 0.67], [7.58, 1.87, 8.17], [6.19, 9.45, 7.95], [5.66, 3.5, 10.45], [6.45, 0.49, 0.18], [0.19, 2.86, 0.96], [3.15, 0.99, 0.84], [3.84, 5.97, 10.55], [2.08, 8.78, 2.55], [10.48, 3.63, 4.31], [4.73, 6.55, 3.07]]}}, "density": {"method": "The volume that VASP's r²SCAN+rVV10 gave after the learned potential's quench.", "known_error": "It was 4% from the measured density (root mean square) in 45 oxide glasses and dense films.", "g_per_cm3": 5.68}, "thermal_conductivity": {"method": "Calculated by the harmonic theory of Allen and Feldman, in r²SCAN+rVV10 without spin, by our plane-wave PAW DFT code. That relaxed the cell's atoms again at its volume, to 0.003 eV/Å, and found its force constants by perturbation theory, at 500 eV and Γ. They were interpolated to 4×4×4 wavevectors, with the long-ranged forces of the Born charges. A mode's diffusivity sums its couplings to the others by the heat flux, and we gave that sum's delta function a Gaussian's standard deviation of 1.1 meV, which is four spacings of the lower half of the modes. The modes have Bose–Einstein statistics, and the structure is frozen at every temperature. Anharmonicity, the long free paths of sound waves, any electrons' heat and a film's interfaces are left out.", "known_error": "It usually reads low, and it failed its check on films. For about 55 bulk oxide glasses at room temperature, it gave a median 0.8 of the measured value, and 0.65 to 1.1 for eight in ten. About a quarter of those were measured as diffusivities, which we multiplied by our own heat capacities. For 19 oxide and nitride films the median was 0.8 too, but that range was 0.5 to 1.6, and it predicted the changes between one laboratory's films no better than assuming none. In–Zn and In–Ga–Zn oxides read 0.45 to 0.75, and no oxide of Hf or Zr could be checked. Other temperatures are nearly unchecked, and the cold values can be much lower still, as Si₃N₄'s was at 100 K.", "at_300_k_w_per_m_k": 0.75, "along_x_y_and_z_at_300_k_w_per_m_k": [0.77, 0.748, 0.732], "by_temperature_w_per_m_k": {"100 K": 0.432, "150 K": 0.56, "200 K": 0.648, "250 K": 0.708, "300 K": 0.75, "400 K": 0.801, "500 K": 0.828, "600 K": 0.845}}, "dielectric_response": {"method": "Perturbation theory in r²SCAN+rVV10 by our DFT code, on a shifted 2×2×2 mesh, with the ions' part from the harmonic modes at Γ. One soft mode can dominate that part in a cell.", "known_error": "These weren't themselves checked against measurements. In 356 oxide cells both constants were a median 2% above those of a method in VASP, whose static constant erred by about 25% against measured oxides. That one was 1.6 to 1.8 times too high for five of nine films with much La or Zr, and only 0.4 to 0.6 of the four highest measured constants, those of Nb₂O₅, SrTa₂O₆, LaLuO₃ and a bismuth borate.", "electronic_dielectric_constant": 4.06, "static_dielectric_constant": 12.7, "mean_born_charges_e": {"Al": 2.76, "In": 3.2, "O": -2.06, "Zn": 2.09}}, "notes_on_the_results": {"remarks": ["1 of the 6 melts showed Bragg peaks at first, and ended amorphous only when cooled again, faster."]}, "run_times": ["r²SCAN+rVV10 relaxation, perturbation theory with a field and Allen–Feldman sums in our DFT code (98 atoms): 518 s on 16 vCPUs (AMD EPYC)."]}